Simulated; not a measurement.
{"title": "Oxidant's insertion, on α-cristobalite SiO₂(101) with 4.9 single silanols per nm²: first SiH₃(NiPr₂) binds at O–H and loses NiPr₂ as HNiPr₂; and in this step O₃ enters the grafted atom's bond to H", "sort": "oxidant's insertion", "process": "Steps of this sort occur in a co-reactant's half-cycle of atomic layer deposition. These molecules and this surface are one of many combinations that were calculated for comparison, and need not be a working process.", "equation": "O–SiH₃* + O₃ → O–SiH₂(OOOH)*", "notation": "A star marks what is bound to the surface. The atoms before a grafted atom count the surface's hydrogens that its ligands have taken, and it may be bonded to more. NiPr₂ is diisopropylamido.", "surface": "α-cristobalite SiO₂(101) with 4.9 single silanols per nm², carrying the product of O–H* + SiH₃(NiPr₂) → O–SiH₃* + HNiPr₂. Its Si atom is bonded to one O of the face's own", "molecules": ["SiH₃(NiPr₂), (diisopropylamino)silane (DIPAS)", "O₃, ozone"], "method": {"slab": "The slab was cut from the bulk crystal, with two sheets of tetrahedra. Its lowest layers are held at the bulk's places, and their cut bonds are capped with H. Its top was annealed with the learned potential PET-MAD-S 1.6, and r²SCAN+rVV10 then chose among several forms. The cell has r²SCAN+rVV10's own lattice constants. For this record DFT relaxed all but the 40 held atoms of the slab's 115 (Si₃₃H₁₈O₆₄), in a periodic cell of 12.86 by 12.86 Å at 99° (1.63 nm²) that is 25 Å high.", "dft": "Plane-wave PAW DFT in our DFT code, with a cutoff of 540 eV (around which the plane waves fade out), the Γ point alone, Gaussian smearing of 0.01 eV and a dipole correction. Each gas is one molecule in a box, at the same cutoff. Structures were converged on r²SCAN+rVV10's own forces, to 0.03 eV/Å unless a doubt says otherwise, by our optimiser, in which a learned potential only chooses the next point. Each energy is then a single point with a search for lower electronic states, magnetic ones included. The values in HSE06-D3(BJ), rev-vdW-DF2, RPBE and ωB97M-V are such single points on r²SCAN+rVV10's structures, and not those methods' own minima or saddles. RPBE has no dispersion term, so can put a state that dispersion binds, as it does a large adsorbed molecule, far too high. The values on a finer k-mesh are single points on the same structures. VASP 6.6.1 repeated r²SCAN+rVV10's single points, with its own PAW datasets and a cutoff of 600 eV.", "search": "Paths were searched with the potential PET-MAD (PET-MAD-S 1.6, learned from r²SCAN without spin), with D3(BJ) added. From 3 choices of reacting atoms it relaxed 288 poses with the bonds half made, tried to climb from 49 of them to saddles, and drove the bonds from 20 other starts, and found 19 paths, repeats included. A second learned potential made 175 further searches for saddles and relaxed 200 poses of the adsorbed gas. 10 of the lowest paths were then tried in DFT. The record gives one that runs downhill from the gas if there is one, and otherwise the lowest, preferring those without side reactions. Each saddle has a negative curvature in DFT, and was followed down on both sides. A lower path, or another reaction altogether, may exist. Any barrier between the gas and the path's start wasn't searched for in DFT.", "clusters": "A value “on a cluster” is the slab's in ωB97M-V, plus the named method's less ωB97M-V's on H4O4Si, which is cut from each structure around the reacting atoms, with H on its 1 cut bonds. A gas is its own cluster. Those runs are our DFT code's, all-electron and scalar-relativistic, with the functionals in x2c-TZVPPall with added diffuse functions, and with no counterpoise correction. CCSD(T) is on restricted Hartree–Fock orbitals, with a frozen core and frozen natural orbitals, in x2c-TZVPPall, and MP2 adds the step to x2c-QZVPPall with diffuse functions, without extrapolating. Whatever the cluster leaves out, such as most of a molecule's binding by dispersion, stays the hybrid's.", "zero_point_terms": "They are harmonic, from the vibrations of 8 atoms at and around the reacting bonds, with all the others held. Each is for r²SCAN+rVV10's own states, and needn't suit a method whose value is between others."}, "known_errors": ["This sort of step hasn't been checked against measurements. Where 17 of our saddles' energies from the gas were set against experiments, mostly for small molecules on silicon and metals, r²SCAN+rVV10 was off by 0.38 eV on average (70% of their mean size), and too low in 16. On the same structures the error was 0.30 eV (55%) in rev-vdW-DF2, 0.28 eV (51%) in RPBE.", "In 97 random steps of this kind, searched with one potential, a second search with twice the tries found a path more than 0.1 eV lower, or one with no barrier, in 16, where barriers averaged 0.9 eV. Three slower ones hadn't ended, and neither search can find a mechanism that wasn't among its routes.", "On our structures, mostly of non-metals, VASP's single points repeated 133 of r²SCAN+rVV10's barriers to 0.008 eV on average (1% of their mean size), and 159 reaction energies to 0.012 eV (1%). A finer k-mesh moved such values by under 0.01 eV on average (under 1%), and by 0.17 eV at most.", "Energies are electronic ones, extrapolated to no smearing, with no zero-point, thermal or entropy terms and no spin–orbit coupling. They hold for this slab and coverage, and the slab's size wasn't varied for this case."], "doubts": ["Ozone is partly a diradical, which one determinant describes poorly, so its barriers are less sure than the others'."], "reacting_bonds": {"site_and_mechanism": "with an end oxygen going to each atom", "bonds_to_form": ["Si112–O116", "H113–O118"], "bonds_to_break": ["Si112–H113"]}, "outcome": "One saddle was found on the path.", "values": [{"quantity": "barrier", "definition": "The energy of the saddle less that of the path's start.", "eV": {"r²SCAN+rVV10": 0.29, "CCSD(T) on a cluster": null, "HSE06-D3(BJ)": 0.4, "rev-vdW-DF2": 0.33, "RPBE": 0.38, "ωB97M-V": 0.62, "r²SCAN+rVV10 on a finer k-mesh": 0.29, "r²SCAN+rVV10 in VASP": 0.28}, "agreement": "The slab's 4 methods with dispersion span 0.33 eV, or 114% of r²SCAN+rVV10's value.", "zero_point_term_to_add_eV": {"r²SCAN+rVV10": -0.1}}, {"quantity": "saddle's energy from the gas", "definition": "The energy of the saddle less that of the reactants apart. It's negative where the saddle lies below the gas's level.", "eV": {"r²SCAN+rVV10": -0.02, "CCSD(T) on a cluster": null, "HSE06-D3(BJ)": 0.18, "rev-vdW-DF2": 0.07, "RPBE": 0.45, "ωB97M-V": 0.37, "r²SCAN+rVV10 on a finer k-mesh": -0.02, "r²SCAN+rVV10 in VASP": -0.04}, "agreement": "The slab's 4 methods with dispersion lie on both sides of zero, and span 0.39 eV.", "zero_point_term_to_add_eV": {"r²SCAN+rVV10": -0.07}}, {"quantity": "reverse barrier", "definition": "The energy of the saddle less that of the path's end.", "eV": {"r²SCAN+rVV10": 3.95, "CCSD(T) on a cluster": null, "HSE06-D3(BJ)": 4.14, "rev-vdW-DF2": 3.68, "RPBE": 3.47, "ωB97M-V": 4.58, "r²SCAN+rVV10 on a finer k-mesh": 3.95, "r²SCAN+rVV10 in VASP": 3.96}, "agreement": "The slab's 4 methods with dispersion span 0.90 eV, or 23% of r²SCAN+rVV10's value.", "zero_point_term_to_add_eV": {"r²SCAN+rVV10": -0.27}}, {"quantity": "largest rise", "definition": "Each method's own largest rise from one state to a later one, between the reactants and the products, among the states that it calculated. In r²SCAN+rVV10 it's from the path's start to the saddle.", "eV": {"r²SCAN+rVV10": 0.29, "CCSD(T) on a cluster": null, "HSE06-D3(BJ)": 0.4, "rev-vdW-DF2": 0.33, "RPBE": 0.45, "ωB97M-V": 0.62, "r²SCAN+rVV10 on a finer k-mesh": 0.29, "r²SCAN+rVV10 in VASP": 0.28}, "agreement": "The slab's 4 methods with dispersion span 0.33 eV, or 114% of r²SCAN+rVV10's value.", "zero_point_term_to_add_eV": {"r²SCAN+rVV10": -0.1}}, {"quantity": "adsorption energy", "definition": "The energy of the path's start less that of the reactants apart. It's negative where the gas binds, before it reacts. Only places near the reacting sites were searched.", "eV": {"r²SCAN+rVV10": -0.31, "CCSD(T) on a cluster": null, "HSE06-D3(BJ)": -0.22, "rev-vdW-DF2": -0.26, "RPBE": 0.06, "ωB97M-V": -0.25, "r²SCAN+rVV10 on a finer k-mesh": -0.31, "r²SCAN+rVV10 in VASP": -0.32}, "agreement": "The slab's 4 methods with dispersion agree on the sign, and span 0.09 eV, or 29% of r²SCAN+rVV10's value. RPBE, without dispersion, has the opposite sign to r²SCAN+rVV10.", "zero_point_term_to_add_eV": {"r²SCAN+rVV10": 0.02}}, {"quantity": "reaction energy", "definition": "The energy of the path's end less that of the reactants apart. It's negative where the step releases energy. The product is the minimum in which this path ends, and may not be the lowest.", "eV": {"r²SCAN+rVV10": -3.98, "CCSD(T) on a cluster": null, "HSE06-D3(BJ)": -3.96, "rev-vdW-DF2": -3.61, "RPBE": -3.02, "ωB97M-V": -4.21, "r²SCAN+rVV10 on a finer k-mesh": -3.98, "r²SCAN+rVV10 in VASP": -4.0}, "agreement": "The slab's 4 methods with dispersion agree on the sign, and span 0.60 eV, or 15% of r²SCAN+rVV10's value. RPBE, without dispersion, has the same sign as r²SCAN+rVV10.", "zero_point_term_to_add_eV": {"r²SCAN+rVV10": 0.2}}], "rate_constants": {"about": "log₁₀ of rates in s⁻¹ over one saddle at one site, by harmonic transition-state theory. Each takes its method's energies, and r²SCAN+rVV10's quantum vibrations of the atoms that the zero-point terms cover, with those under 50 cm⁻¹ raised to that. The spread is that of the methods with dispersion. It isn't the whole error, since tunnelling, other paths, anharmonic motion and the other atoms' entropy are left out. None is given where a barrier is too low for the theory, or from a molecule that the method binds by under 3kT. They haven't been checked against measurements, and aren't rates of growth or etching.", "tables": [{"of": "From the gas over the saddle. It's for a free site and an ideal gas at 1 Torr, and holds while adsorbed molecules mostly desorb again. None is given where they would mostly fill the site.", "rates": [{"celsius": 100, "log10_per_second": {"r²SCAN+rVV10": 2.9, "HSE06-D3(BJ)": 0.2, "rev-vdW-DF2": 1.6, "RPBE": -3.4, "ωB97M-V": -2.4}, "spread_in_decades": 5.3}, {"celsius": 200, "log10_per_second": {"r²SCAN+rVV10": 2.8, "HSE06-D3(BJ)": 0.7, "rev-vdW-DF2": 1.8, "RPBE": -2.2, "ωB97M-V": -1.4}, "spread_in_decades": 4.2}, {"celsius": 300, "log10_per_second": {"r²SCAN+rVV10": 2.8, "HSE06-D3(BJ)": 1.0, "rev-vdW-DF2": 1.9, "RPBE": -1.4, "ωB97M-V": -0.7}, "spread_in_decades": 3.5}, {"celsius": 400, "log10_per_second": {"r²SCAN+rVV10": 2.8, "HSE06-D3(BJ)": 1.3, "rev-vdW-DF2": 2.1, "RPBE": -0.8, "ωB97M-V": -0.2}, "spread_in_decades": 3.0}]}, {"of": "From the path's start over the saddle. The molecule can desorb instead, so this doesn't rank gases by how readily they react.", "rates": [{"celsius": 100, "log10_per_second": {"r²SCAN+rVV10": 9.3, "HSE06-D3(BJ)": 7.8, "rev-vdW-DF2": 8.7, "RPBE": null, "ωB97M-V": 4.7}, "spread_in_decades": 4.6}, {"celsius": 200, "log10_per_second": {"r²SCAN+rVV10": 9.8, "HSE06-D3(BJ)": 8.7, "rev-vdW-DF2": 9.4, "RPBE": null, "ωB97M-V": 6.3}, "spread_in_decades": 3.5}, {"celsius": 300, "log10_per_second": {"r²SCAN+rVV10": 10.2, "HSE06-D3(BJ)": 9.3, "rev-vdW-DF2": 9.9, "RPBE": null, "ωB97M-V": 7.3}, "spread_in_decades": 2.9}, {"celsius": 400, "log10_per_second": {"r²SCAN+rVV10": 10.5, "HSE06-D3(BJ)": 9.7, "rev-vdW-DF2": 10.2, "RPBE": null, "ωB97M-V": 8.0}, "spread_in_decades": 2.5}]}, {"of": "Backwards from the path's end over the saddle.", "rates": [{"celsius": 100, "log10_per_second": {"r²SCAN+rVV10": -35.8, "HSE06-D3(BJ)": -38.2, "rev-vdW-DF2": -32.0, "RPBE": -29.2, "ωB97M-V": -44.2}, "spread_in_decades": 12.2}, {"celsius": 200, "log10_per_second": {"r²SCAN+rVV10": -25.1, "HSE06-D3(BJ)": -27.0, "rev-vdW-DF2": -22.1, "RPBE": -19.9, "ωB97M-V": -31.8}, "spread_in_decades": 9.7}, {"celsius": 300, "log10_per_second": {"r²SCAN+rVV10": -18.1, "HSE06-D3(BJ)": -19.7, "rev-vdW-DF2": -15.7, "RPBE": -13.8, "ωB97M-V": -23.6}, "spread_in_decades": 7.9}, {"celsius": 400, "log10_per_second": {"r²SCAN+rVV10": -13.2, "HSE06-D3(BJ)": -14.5, "rev-vdW-DF2": -11.1, "RPBE": -9.5, "ωB97M-V": -17.9}, "spread_in_decades": 6.8}]}]}, "notes": ["A separate search over sites and conformers found no product of this equation alone that lies more than 0.05 eV below this path's.", "CCSD(T) on a cluster gave no energy for the arriving gas, the path's start and the saddle. A closed shell or a doublet on the cluster can't stand for the slab's spin."], "states": {"about": "All of these are r²SCAN+rVV10's, unless a key names another method. An atom's number is its place in the cell, and a bonded neighbour is any atom within about 1.3 times the sum of the covalent radii, which at a saddle can be a mere contact. Energies count from the surface before the step, with any arriving gas far away. An imaginary wavenumber is from DFT's curvature along a direction that the optimiser's model gave, so its size is a lower limit. Stiff vibrations are the harmonic ones above 1300 cm⁻¹, of the atoms around the reacting bonds alone. Atoms' moments are Hirshfeld's. A slab's gap and edges are those of the whole thin slab at its k-points, surface states and underside included, so they aren't the material's own. Where a molecule has no bound empty level, its LUMO is a state of its box. The dipole is the whole cell's, and is positive where its positive end is on top.", "in_order": [{"state": "the surface before the step", "is": "a minimum", "lengths_Å": {"Si112–H113": 1.49}, "stiff_vibrations_per_cm": [2198, 2236, 2249], "bonded_neighbours_Å": {"Si112": "H114 1.48, H115 1.48, H113 1.49, O98 1.63", "H113": "Si112 1.49"}, "bader_charges_e": {"Si112": 2.96, "H113": -0.7}, "gap_eV": {"r²SCAN+rVV10": 6.61, "HSE06-D3(BJ)": 7.53}, "band_edges_from_the_vacuum_eV": {"r²SCAN+rVV10": {"highest_filled": -8.12, "lowest_empty": -1.51}, "HSE06-D3(BJ)": {"highest_filled": -8.85, "lowest_empty": -1.31}}, "dipole_e_Å": 0.01}, {"state": "the arriving gas", "is": "a molecule of O₃", "bonded_neighbours_Å": {"O116": "O117 1.27", "O118": "O117 1.27"}, "bader_charges_e": {"O116": -0.1, "O118": -0.1}, "moments_muB": {"molecule": 0.0, "O116": 0.34, "O118": -0.34}, "homo_lumo_gap_eV": {"r²SCAN+rVV10": 2.37, "HSE06-D3(BJ)": 4.42}}, {"state": "the path's start", "is": "a minimum", "energy_eV": -0.31, "lengths_Å": {"Si112–O116": 3.9, "H113–O118": 3.35, "Si112–H113": 1.48}, "stiff_vibrations_per_cm": [2199, 2222, 2231], "bonded_neighbours_Å": {"Si112": "H114 1.48, H115 1.48, H113 1.48, O98 1.63", "H113": "Si112 1.48", "O116": "O117 1.27", "O118": "O117 1.26"}, "bader_charges_e": {"Si112": 2.96, "H113": -0.68, "O116": -0.15, "O118": -0.1, "sum over the atoms from the gas": -0.02}, "moments_muB": {"cell": 0.0, "O118": -0.29, "O116": 0.28}, "gap_eV": {"r²SCAN+rVV10": 1.8, "HSE06-D3(BJ)": 3.39}, "dipole_e_Å": 0.09}, {"state": "the saddle", "is": "a saddle", "energy_eV": -0.02, "lengths_Å": {"Si112–O116": 3.88, "H113–O118": 1.35, "Si112–H113": 1.65}, "angles_deg": {"H113–Si112–O116": 36, "Si112–H113–O118": 172}, "imaginary_wavenumber_per_cm": 845, "stiff_vibrations_per_cm": [2219, 2245], "bonded_neighbours_Å": {"Si112": "H114 1.48, H115 1.48, H113 1.65, O98 1.62", "H113": "Si112 1.65", "O116": "O117 1.27", "O118": "O117 1.38"}, "bader_charges_e": {"Si112": 2.79, "H113": -0.24, "O116": -0.16, "O118": -0.32, "sum over the atoms from the gas": -0.36}, "moments_muB": {"cell": 0.0, "O116": 0.49, "O118": -0.31, "Si112": -0.23, "O117": 0.23}, "gap_eV": {"r²SCAN+rVV10": 1.86, "HSE06-D3(BJ)": 2.9}, "dipole_e_Å": -0.09}, {"state": "the path's end", "is": "a minimum", "energy_eV": -3.98, "lengths_Å": {"Si112–O116": 1.67, "H113–O118": 0.98, "Si112–H113": 3.24}, "stiff_vibrations_per_cm": [1502, 2252, 2272, 3433], "bonded_neighbours_Å": {"Si112": "H114 1.47, H115 1.48, O98 1.63, O116 1.67", "H113": "O118 0.98", "O116": "O117 1.47, Si112 1.67", "O118": "H113 0.98, O117 1.42"}, "bader_charges_e": {"Si112": 3.07, "H113": 0.62, "O116": -0.85, "O118": -0.59, "sum over the atoms from the gas": -1.48}, "gap_eV": {"r²SCAN+rVV10": 5.01, "HSE06-D3(BJ)": 6.83}, "dipole_e_Å": -0.25}]}, "structures": {"about": "Positions in Å of the reacting groups and the atoms that hold them, with the vacuum along +z. The slab is periodic in its plane, so two bonded atoms may be printed a cell apart. The minima and saddles are r²SCAN+rVV10's.", "the path's start": "O98 1.27 11.25 13.83; Si112 1.70 11.23 15.41; H113 2.38 12.50 15.74; H114 2.59 10.08 15.69; H115 0.47 11.12 16.23; O116 3.17 14.71 16.36; O117 4.34 14.83 15.90; O118 4.46 14.89 14.64", "the saddle": "O98 1.26 11.22 13.86; Si112 1.87 11.39 15.35; H113 2.82 12.74 15.37; H114 2.69 10.23 15.76; H115 0.76 11.67 16.29; O116 2.51 14.77 17.16; O117 3.59 14.33 16.65; O118 3.44 13.93 15.33", "the path's end": "O98 1.27 11.15 13.88; Si112 0.59 11.05 15.36; H113 3.41 12.60 15.05; H114 1.18 9.91 16.08; H115 -0.89 11.00 15.25; O116 0.85 12.47 16.19; O117 2.27 12.52 16.55; O118 2.93 13.29 15.57"}, "run_times": ["search for the lowest product with the learned potential PET-MAD and D3(BJ), 2 runs (118 to 137 atoms): 636 to 696 s each on 16 vCPUs (AMD EPYC).", "first guesses at the step's saddles with the learned potential PET-MAD and D3(BJ), 2 runs (118 to 137 atoms): 282 to 339 s each on 16 vCPUs (Intel Xeon).", "relaxations with a learned potential, and not DFT, 3 runs (115 to 118 atoms): 35 to 51 s each on one shared H100.", "checks of the proposed structures with the learned potential PET-MAD and D3(BJ), 3 runs (118 to 137 atoms): 15 to 269 s each on 8 vCPUs (AMD EPYC, Intel Xeon).", "r²SCAN+rVV10 relaxation in our DFT code, with the learned potential PET-MAD choosing the steps, 14 runs (112 to 118 atoms): 25 to 783 s each on 16 vCPUs (AMD EPYC, AMD EPYC 9755, Intel Xeon, Intel Xeon 6975P-C).", "r²SCAN+rVV10 single point in our DFT code, with a search for lower electronic states, 18 runs (112 to 118 atoms): 39 to 415 s each on 16 vCPUs (AMD EPYC, Intel Xeon, Intel Xeon 6975P-C).", "r²SCAN+rVV10 relaxation of a molecule in our DFT code, with the learned potential PET-MAD choosing the steps, 3 runs (3 to 25 atoms): 18 to 55 s each on 8 vCPUs (AMD EPYC).", "r²SCAN+rVV10 single point of a molecule in our DFT code, with a search for lower electronic states, 4 runs (3 to 25 atoms): 31 to 57 s each on 8 vCPUs (AMD EPYC).", "search for the step's paths with the learned potential PET-MAD and D3(BJ) (118 atoms): 9,934 s on 16 vCPUs (AMD EPYC).", "searches for saddles and their ends with a learned potential, and not DFT, 3 runs (118 atoms): 40 to 125 s each on one shared H100.", "r²SCAN+rVV10 search for saddles and their ends in our DFT code, with the learned potential PET-MAD choosing the steps (118 atoms): 13,545 s on 16 vCPUs (AMD EPYC 9755).", "rev-vdW-DF2 single point of a molecule in our DFT code, with a search for lower electronic states (3 atoms): 19 s on 8 vCPUs (AMD EPYC).", "RPBE single point of a molecule in our DFT code, with a search for lower electronic states (3 atoms): 10 s on 8 vCPUs (AMD EPYC).", "HSE06-D3(BJ) single point of a molecule in our DFT code, with a search for lower electronic states (3 atoms): 12 s on 8 vCPUs (AMD EPYC).", "ωB97M-V single point of a molecule in our DFT code, with a search for lower electronic states (3 atoms): 31 s on 8 vCPUs (AMD EPYC).", "rev-vdW-DF2 single point in our DFT code, with a search for lower electronic states (115 atoms): 32 s on 16 vCPUs (AMD EPYC).", "RPBE single point in our DFT code, with a search for lower electronic states (115 atoms): 32 s on 16 vCPUs (AMD EPYC).", "HSE06-D3(BJ) single point in our DFT code, with a search for lower electronic states (115 atoms): 16 s on one H200.", "ωB97M-V single point in our DFT code, with a search for lower electronic states (115 atoms): 24 s on one H200.", "rev-vdW-DF2 single points on 3 structures in our DFT code, with a search for lower electronic states (118 atoms): 613 s on 16 vCPUs (Intel Xeon).", "RPBE single points on 3 structures in our DFT code, with a search for lower electronic states (118 atoms): 152 s on 16 vCPUs (AMD EPYC).", "HSE06-D3(BJ) single points on 3 structures in our DFT code, with a search for lower electronic states (118 atoms): 841 s on 16 vCPUs (Intel Xeon).", "ωB97M-V single points on 3 structures in our DFT code, with a search for lower electronic states (118 atoms): 2,527 s on 16 vCPUs (AMD EPYC).", "r²SCAN+rVV10 single points on 3 structures in our DFT code, with a search for lower electronic states (118 atoms): 802 s on 16 vCPUs (AMD EPYC).", "r²SCAN+rVV10 force constants by finite differences in our DFT code, 4 runs (115 to 118 atoms): 618 to 2,848 s each on 16 vCPUs (Intel Xeon).", "r²SCAN+rVV10 force constants by finite differences in our DFT code (3 atoms): 103 s on 8 vCPUs (AMD EPYC).", "single points of a molecule or a capped cluster in HSE06-D3(BJ), ωB97M-V, r²SCAN+rVV10, in a triple-zeta basis, in our DFT code, 2 runs (6 to 9 atoms): 7 to 12 s each on 8 vCPUs (Intel Xeon).", "CCSD(T) of a molecule or a capped cluster in a triple-zeta basis, with MP2 in a quadruple-zeta one, in our DFT code, 2 runs (6 to 9 atoms): 16 to 80 s each on 8 vCPUs (Intel Xeon)."]}